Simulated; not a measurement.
{"material": "amorphous Sn₅₈Ga₃₅In₇ oxide", "nominal_atomic_percent": {"Ga": 12.54, "In": 2.51, "O": 64.16, "Sn": 20.79}, "how_its_cells_were_made": "The learned potential PET-MAD-S 1.6 cooled 6 melts of about 100 atoms (starting temperature 3400 to 3800 K) at 75 to 83 K/ps, with its pressure corrected to DFT's, to 45% of their starting temperature, and then to 300 K in a few ps. VASP, in r²SCAN+rVV10 without spin, then relaxed each glass's atoms and volume at 0 K. Springs kept the hot anions from pairing. So fast a quench leaves more disorder than a real glass has, and the composition may really crystallise or unmix.", "cell": "Number 4 of 6. One cell's values scatter about the glass's.", "atoms_in_the_cell": {"Ga": 12, "In": 2, "O": 63, "Sn": 21}, "structure": {"method": "A learned potential's quench, last relaxed in r²SCAN+rVV10 by our DFT code.", "cubic_cell_side_angstrom": 10.588, "positions_angstrom": {"Ga": [[4.84, 3.21, 8.09], [5.51, 3.6, 0.71], [3.79, 0.36, 6.69], [7.24, 0.2, 9.2], [7.68, 5.19, 8.81], [0.26, 4.15, 2.91], [7.94, 8.14, 8.48], [1.59, 0.26, 8.56], [10.11, 10.04, 6.85], [1.07, 9.8, 4.17], [4.54, 8.54, 8.13], [7.44, 0.83, 3.05]], "In": [[3.94, 7.88, 4.71], [7.73, 8.15, 5.27]], "O": [[0.96, 5.17, 4.52], [4.32, 5.01, 0.69], [3.82, 5.84, 3.77], [2.25, 8.19, 3.18], [5.65, 0.56, 2.58], [7.18, 2.1, 4.5], [5.01, 2.52, 9.91], [5.94, 0.14, 10.49], [9.99, 0.77, 1.2], [1.71, 10.57, 0.3], [4.65, 0.71, 5.01], [7.53, 6.59, 7.47], [10.4, 3.1, 9.37], [5.14, 1.52, 7.36], [0.53, 8.2, 0.25], [3.25, 7.16, 0.81], [6.34, 9.23, 8.24], [1.44, 5.45, 9.78], [0.6, 3.21, 1.24], [9.22, 4.76, 0.86], [3.45, 4.36, 8.64], [7.37, 10.13, 4.71], [1.74, 3.61, 6.7], [8.67, 6.64, 9.71], [0.75, 5.88, 2.12], [10.4, 0.84, 8.04], [8.5, 9.46, 9.8], [3.95, 9.75, 0.95], [7.34, 4.83, 5.38], [6.64, 5.62, 2.6], [3.92, 9.11, 6.43], [10.52, 9.07, 2.85], [10.54, 0.26, 5.23], [5.07, 6.71, 8.43], [5.1, 8.21, 2.98], [6.32, 4.22, 7.98], [8.11, 1.94, 9.68], [0.86, 9.22, 7.87], [3.28, 1.93, 1.47], [2.35, 1.87, 9.26], [0.96, 8.3, 5.31], [2.07, 0.86, 6.65], [9.21, 4.41, 3.73], [8.8, 8.82, 6.94], [9.84, 2.9, 6.03], [9.1, 7.37, 1.6], [7.79, 0.91, 7.4], [2.26, 0.32, 3.28], [6.1, 7.5, 0.69], [7.79, 9.87, 2.02], [8.87, 4.34, 7.74], [3.57, 10.28, 8.68], [2.96, 6.54, 6.14], [5.43, 3.28, 2.6], [7.96, 2.46, 2.09], [4.59, 4.22, 6.16], [9.25, 6.86, 4.7], [0.12, 6.03, 7.14], [2.76, 7.68, 8.71], [5.85, 7.31, 5.47], [6.87, 4.67, 10.5], [0.49, 2.35, 3.52], [2.87, 2.86, 4.4]], "Sn": [[1.02, 2.08, 5.44], [7.27, 3.9, 3.56], [5.85, 9.41, 1.49], [9.48, 9.35, 1.04], [7.64, 6.2, 0.97], [5.89, 5.69, 6.62], [2.88, 4.72, 5.25], [1.47, 7.46, 7.14], [9.44, 5.03, 5.82], [10.53, 6.23, 0.29], [6.49, 0.9, 5.9], [3.53, 6.09, 9.68], [4.71, 6.41, 2.1], [9.13, 2.39, 7.91], [0.4, 7.12, 3.67], [1.29, 1.4, 1.8], [9.29, 2.68, 0.55], [3.94, 0.85, 10.35], [2.23, 8.81, 1.23], [4.17, 1.72, 3.3], [1.58, 3.67, 8.73]]}}, "density": {"method": "The volume that VASP's r²SCAN+rVV10 gave after the learned potential's quench.", "known_error": "It was 4% from the measured density (root mean square) in 45 oxide glasses and dense films.", "g_per_cm3": 6.39}, "thermal_conductivity": {"method": "Calculated by the harmonic theory of Allen and Feldman, in r²SCAN+rVV10 without spin, by our plane-wave PAW DFT code. That relaxed the cell's atoms again at its volume, to 0.003 eV/Å, and found its force constants by perturbation theory, at 500 eV and Γ. They were interpolated to 4×4×4 wavevectors, with the long-ranged forces of the Born charges. A mode's diffusivity sums its couplings to the others by the heat flux, and we gave that sum's delta function a Gaussian's standard deviation of 1.1 meV, which is four spacings of the lower half of the modes. The modes have Bose–Einstein statistics, and the structure is frozen at every temperature. Anharmonicity, the long free paths of sound waves, any electrons' heat and a film's interfaces are left out.", "known_error": "It usually reads low, and it failed its check on films. For about 55 bulk oxide glasses at room temperature, it gave a median 0.8 of the measured value, and 0.65 to 1.1 for eight in ten. About a quarter of those were measured as diffusivities, which we multiplied by our own heat capacities. For 19 oxide and nitride films the median was 0.8 too, but that range was 0.5 to 1.6, and it predicted the changes between one laboratory's films no better than assuming none. In–Zn and In–Ga–Zn oxides read 0.45 to 0.75, and no oxide of Hf or Zr could be checked. Other temperatures are nearly unchecked, and the cold values can be much lower still, as Si₃N₄'s was at 100 K.", "at_300_k_w_per_m_k": 0.915, "along_x_y_and_z_at_300_k_w_per_m_k": [0.84, 1.04, 0.865], "by_temperature_w_per_m_k": {"100 K": 0.478, "150 K": 0.651, "200 K": 0.772, "250 K": 0.856, "300 K": 0.915, "400 K": 0.988, "500 K": 1.03, "600 K": 1.05}}, "dielectric_response": {"method": "Perturbation theory in r²SCAN+rVV10 by our DFT code, on a shifted 2×2×2 mesh, with the ions' part from the harmonic modes at Γ. One soft mode can dominate that part in a cell.", "known_error": "These weren't themselves checked against measurements. In 356 oxide cells both constants were a median 2% above those of a method in VASP, whose static constant erred by about 25% against measured oxides. That one was 1.6 to 1.8 times too high for five of nine films with much La or Zr, and only 0.4 to 0.6 of the four highest measured constants, those of Nb₂O₅, SrTa₂O₆, LaLuO₃ and a bismuth borate.", "electronic_dielectric_constant": 4.23, "static_dielectric_constant": 14.9, "mean_born_charges_e": {"Ga": 3.12, "In": 3.36, "O": -2.08, "Sn": 4.15}}, "run_times": ["r²SCAN+rVV10 relaxation, perturbation theory with a field and Allen–Feldman sums in our DFT code (98 atoms): 722 s on 16 vCPUs (AMD EPYC)."]}